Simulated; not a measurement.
{"formula": "Li2Mg3MnO6", "space_group": "C2/m", "property": "band gap", "method": {"name": "HSE06, without phonons or spin–orbit coupling", "program": "dft", "known_error": "In our tests on 44 magnetic insulators of 3d metals, HSE06 missed the measured gap, mostly an edge of absorption, by 0.7 eV on average, and was usually too wide."}, "notes": ["The least direct gap is taken within one spin.", "HSE06's band edges were sought on its k-mesh, at points where the ground state's bands lie at or near their edges, and where its own levels pointed to a narrower gap. So a place that symmetry doesn't fix is usually taken from those bands, and is only rough.", "Excitations within a partly filled d shell can absorb light far below this gap.", "Coordinates of k are in the reciprocal axes of the conventional cell.", "The remaining notes are on the crystal's structure and ground state.", "r²SCAN+U can choose the wrong magnetic order, or give one to a crystal that really has none."], "caution": "The crystal's structure or ground state is in some doubt; see the notes after the results.", "structure": {"cell": {"a": 5.103, "b": 8.76, "c": 5, "beta": 110.5}, "sites": [["Li", "4g", 0, 0.1643, 0], ["Mg", "2c", 0, 0, 0.5], ["Mg", "4h", 0, 0.3302, 0.5], ["Mn", "2b", 0, 0.5, 0], ["O", "4i", 0.2719, 0, 0.2358], ["O", "8j", 0.2365, 0.3446, 0.2494]], "relaxed_in": "r²SCAN+U (U = 1.7 eV on Mn)", "starting_structure": "a calculated one from the Alexandria database"}, "values": {"band_gap_eV": 3.28, "gap_type": "indirect", "valence_top_at": "Γ", "conduction_bottom_at": "zone-boundary point k = (0, 1, 0.5)", "least_direct_gap_eV": 3.83, "least_direct_gap_at": "near k = (0.44, 0.14, −0.43)", "sizes_of_the_largest_moments_within_atomic_spheres_μB": {"Mn": 2.7}}, "ground_state": {"method": "r²SCAN+U", "program": "dft", "energy_above_hull_meV_per_atom": 45, "band_gap_eV": 2.1, "magnetic_order": "ferromagnetic", "kind_of_order_is_decided_in_this_method": false}, "notes_on_the_results": {"notes": ["Both edges belong to the majority spin.", "The remaining notes are on the crystal's structure and ground state.", "The magnetic order is undecided, since the lowest states are too close to rank with confidence.", "The gap depends on the order: in r²SCAN+U and on the same k-points, another state, with opposed spins and no net moment, has a gap that is 0.45 eV wider."]}, "run_times": {"this_property": ["HSE06 single point with band energies (12 atoms, 80 k-points, bands at 6 k-points, spin-polarised): 50 s on 16 vCPUs (Intel Xeon)."]}}